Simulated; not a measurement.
{"formula": "ScTiN2", "space_group": "P4/mmm", "property": "optical response and colour of a metal", "method": {"name": "r²SCAN", "program": "dft", "known_error": "In our tests on 21 metals, its reflectance near 633 nm missed the measured one by 4 percentage points in the median, but by 19 to 28 in copper, TiN and AuAl₂, and in an earlier test by 38 in VN."}, "notes": ["The spectrum is that of independent particles, without local fields or spin–orbit coupling. The free electrons' damping isn't calculated, but taken as 0.1 eV. The transitions between bands are smeared by 0.1 eV, and their lifetimes, which would smooth peaks and dips, are left out.", "A reflectance is a flat surface's at normal incidence, and the colour is that of its mirror reflection in daylight. They and ε are means over polarisations. The film is free-standing and has that mean ε, and the sunlight is AM1.5G. The sphere is far smaller than the wavelength, and a value for a range is a mean over photon energy. The dip is the lowest clear local minimum from 390 to 750 nm, and its place is only rough.", "The lowest plasmon is taken as the first energy at which ε₁ rises through zero with an ε₂ under 2, or under 5 if that zero is sharp. The strongest peak of energy loss can lie far higher."], "structure": {"cell": {"a": 3.084, "c": 4.347}, "sites": [["Sc", "1a", 0, 0, 0], ["Ti", "1d", 0.5, 0.5, 0.5], ["N", "1b", 0, 0, 0.5], ["N", "1c", 0.5, 0.5, 0]], "relaxed_in": "r²SCAN", "starting_structure": "a calculated one from the Open Quantum Materials Database"}, "values": {"unscreened_plasma_energy_of_free_electrons_eV": 5.91, "least_unscreened_plasma_energy_over_polarisations_eV": 5.83, "polarisation_of_plasmon_and_onset": "none, as they are those of the mean ε", "lowest_plasmon_eV": 1.87, "interband_onset_eV": null, "width_of_clear_window_above_plasmon_eV": 0.0, "reflectance_percent": {"450 nm": 22, "550 nm": 17, "633 nm": 16, "650 nm": 16}, "permittivity_at_633_nm": {"ε1": 1.2, "ε2": 2.8}, "dip_in_reflectance": {"wavelength_nm": 650, "reflectance_percent": 15}, "interband_ε2": {"0.5 eV": 6.0, "0.75 eV": 1.4, "1 eV": 0.65, "1.25 eV": 0.51, "1.5 eV": 1.2, "2 eV": 2.7, "3 eV": 4.1, "5 eV": 8.6}, "colour_CIELAB": {"L*": 49, "a*": 6, "b*": -6, "C*": 9}, "sunlight_absorbed_by_an_opaque_piece_percent": 46, "daylight_through_a_10_nm_film_percent": 71, "width_of_hyperbolic_range_eV": 0.0, "absorption_of_a_small_sphere_in_water_um2_per_um3": {"400 to 700 nm": 17, "700 to 1350 nm": 24}, "mean_interband_ε2_from_800_to_2500_nm": 1.4}, "ground_state": {"method": "r²SCAN", "program": "dft", "energy_above_hull_meV_per_atom": 37, "magnetic_order": "none"}, "notes_on_the_results": {"notes": ["The free electrons' plasma energy is 5.91 eV (5.8 across c and 6.1 along c). With the transitions between bands, the lowest plasmon lies at 1.87 eV, where the mean ε₁ rises through zero and ε₂, with the free electrons' part, is 2.1. With such a loss a zero counts only if its width is under a fifth of its energy, and this one's width is 0.24 eV, which depends on the assumed damping. By axis, the lowest plasmons are: 1.85 eV across c and none under 8 eV (a zero at 1.91 eV is too damped) along c.", "Up to 8 eV, the mean ε₂ of the transitions between bands has a local peak of 8.7 at 4.8 eV. It is already over 1 at 0.3 eV, the lowest energy that is looked at, so no onset is given. But it falls under 1 higher up. Counting only energies below 5 eV, it stays there longest from 0.84 eV, and that stretch ends at 1.47 eV. It is over 1 at the plasmon, so no clear window, in which it would stay under 1, opens there.", "At 633 nm, by axis, ε is 1.6 + 2.1i across c and 0.39 + 4.1i along c. Depending on the polarisation, it reflects 11% across c and 26% along c, a contrast of 15 points.", "Between 0.5 and 5 eV, a small sphere of it in water absorbs with its most prominent peak at 1.65 eV, where its cross-section for each volume is 92 μm² per μm³ and ε is −3.5 + 1.4i. The sphere's plasmon needs ε₁ near −3.5 and a small ε₂.", "From 5.99 eV to 6.45 eV, ε₁ is negative for one polarisation and positive for another, and that is the widest of several such stretches. But to count as hyperbolic it has to be larger in size than ε₂ in both, and no such range is 0.05 eV wide. Within that stretch it comes nearest at 6.28 eV, where ε is 2.5 + 6.8i across c and −0.44 + 6.6i along c.", "The remaining notes are on the crystal's structure and ground state.", "The crystal lies 37 meV per atom above another structure of this formula, one from Alexandria in space group R-3m."]}, "run_times": {"this_property": ["r²SCAN single point with independent-particle optics (4 atoms, 1,372 k-points, 25 empty bands): 3.6 min on 4 vCPUs (AMD EPYC)."]}}